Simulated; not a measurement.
{"material": "amorphous SiO₂/largely crystalline HfO₂ with an oxide layer of 75% Tl and 25% Sc", "family": "dipole layers between amorphous silica and largely crystalline hafnia", "design": {"dopant": "Sc", "codopant": "Tl", "share": 75}, "added_cations_1e14_per_cm2": {"Sc": 1.81, "Tl": 5.44}, "method": "Learned potentials made this structure. NEP89 quenched the two films, and PET-MAD relaxed them, and then, with every mass set to 25 u, melted the middle of the stack at 5000 K, held it at 3200 K for 4.5 ps, cooled it to 1400 K in 9 ps and then to 100 K, and relaxed it. r²SCAN at 500 eV (PAW, Γ point, dipole correction) then relaxed it for up to 12 steps, towards 0.12 eV/Å. Atoms tagged 0 stayed where the potentials put them, and those tagged 2 moved as one body. The undoped stacks' and crystalline oxides' values were calculated beforehand in the DFT code, with the same PAW files. A threshold shift is the vacuum step of a blank, which is the same stack with a layer of HfO₂, less this stack's.", "check_against_measurements": "This method missed its check: for six elements, differences between mean shifts were 0.32 V off, where 0.25 was allowed and predicting no change gives 0.44. That supports a large change's direction, and not its size. The other quantities are unchecked. Measured with Sc alone, in other stacks: −0.05 V for a whole film of its oxide, with fixed charge taken out (Adachi et al., ECS Transactions 11(4), 157, 2007). No measured shift was compared for Tl.", "limits": "There is no silicon channel, gate metal or fixed charge, and the layer was put at the interface by hand. The potentials have no explicit long-range electrostatics. PET-MAD's energies favour large dipoles more than r²SCAN's do, so it probably exaggerates differences between layers. The slab's free faces can set its gap. The melt's height is fixed by an assumed volume for each oxide, which the added thickness mostly repeats.", "note": "This is one small glass. Its step scatters from glass to glass by 0.6 to 1.2 V, depending on the layer, so only the mean of many is a prediction. A state's shares are as the DFT code divides it among the atoms, and another division would give other shares.", "zero_of_the_shifts": "The blank only adds HfO₂ to HfO₂, which should shift nothing, yet its vacuum step lies 0.26 ± 0.05 V from that of the stack with no layer, for an unknown cause. So the zero of these shifts is unsure by about that much, and those from the blank were mostly more negative than the measured ones.", "threshold_shift_of_all_cells_V": {"mean": -1.043, "standard_error": 0.072, "cells": 125, "mean_from_the_stack_with_no_layer": -0.776}, "r2SCAN": {"vacuum_step_hafnia_less_silica_eV": 0.182, "slab_gap_eV": 2.965, "highest_filled_state_shares": {"Si": 0.0, "O": 0.54, "Hf": 0.04, "Sc": 0.0, "Tl": 0.42}, "lowest_empty_state_shares": {"Si": 0.01, "O": 0.38, "Hf": 0.16, "Sc": 0.01, "Tl": 0.44}, "threshold_shift_V": -2.015, "largest_force_left_eV_per_angstrom": 0.116, "dopants": {"Sc": {"effective_coordination_number": 5.1, "oxygen_bond_angstrom": 2.075, "share_of_its_oxygens_on_Si": 0.45, "share_of_its_oxygens_on_Hf": 0.73}, "Tl": {"effective_coordination_number": 2.98, "oxygen_bond_angstrom": 2.543, "share_of_its_oxygens_on_Si": 0.31, "share_of_its_oxygens_on_Hf": 0.81}}, "Si_O_Si_bridges": 42, "oxygens_on_one_Si": 12, "O_O_bonds": 0}, "structure_from_the_learned_potentials": {"cell_angstrom": [10.5, 10.5, 29.0], "elements": "Si O O O O Si O Si O O O O O O O O Si O O O O Si Si O Si Si Si Si O O O O O O O O O Si O O O Si Si O O O Si O Si Si Si Si O O Si O O O O O O O Si Si O O Si Si O Si O O Hf O O O Hf O O Hf O Hf Hf Hf O O O Hf Hf Hf O O O O O O O O O O O Hf O Hf Hf O O O Hf Hf O Hf O Hf O O O O O Hf Hf O O O O O Hf O O O O Hf Hf O Hf O O O O O O O Hf Hf Sc O Tl Tl O O O O Sc O Tl Tl Tl Tl", "tags": "11111001100110100000000001110111011111111100100110011011011010110000000121211111112121121212121212212222112111111121222221222111221221112222122211111111111111", "positions_angstrom": [[1.672, 9.429, 11.318], [5.635, 3.691, 10.902], [8.104, 9.464, 12.754], [2.296, 7.869, 11.233], [4.144, 0.256, 10.252], [8.188, 0.898, 6.774], [1.486, 5.811, 5.125], [3.914, 0.826, 11.769], [1.04, 5.732, 12.158], [5.612, 6.841, 7.122], [10.018, 4.666, 8.384], [8.163, 3.152, 10.053], [9.503, 5.053, 13.474], [2.063, 1.444, 7.745], [8.852, 9.148, 10.238], [3.98, 1.221, 5.796], [5.26, 0.381, 6.367], [0.76, 6.857, 7.44], [5.217, 0.581, 7.968], [10.128, 4.132, 5.878], [8.543, 2.496, 7.101], [6.962, 6.324, 7.92], [1.515, 7.2, 6.034], [6.756, 0.891, 5.962], [4.861, 9.972, 9.076], [2.15, 6.217, 11.108], [9.528, 2.339, 10.57], [6.992, 9.832, 19.216], [9.312, 0.175, 5.8], [3.534, 2.428, 11.734], [7.627, 5.142, 11.677], [3.491, 5.272, 11.398], [3.102, 7.544, 6.248], [0.203, 9.401, 12.019], [3.471, 3.588, 9.338], [2.649, 10.364, 12.239], [6.255, 9.376, 9.686], [0.321, 4.4, 12.726], [1.515, 10.205, 9.884], [10.42, 1.752, 9.304], [6.663, 5.402, 9.246], [3.985, 3.729, 10.803], [1.259, 4.335, 5.838], [4.125, 8.691, 8.383], [1.599, 5.867, 9.643], [7.865, 5.227, 7.055], [2.407, 1.551, 6.115], [6.95, 5.464, 14.185], [7.952, 4.7, 13.201], [0.943, 5.465, 8.262], [9.067, 4.085, 7.133], [7.744, 9.162, 9.085], [5.176, 0.567, 12.718], [0.387, 9.993, 7.664], [9.178, 9.887, 11.655], [6.372, 8.567, 18.318], [1.448, 0.438, 5.419], [9.122, 1.02, 11.427], [6.858, 3.092, 16.058], [7.754, 7.709, 8.353], [10.368, 3.376, 11.519], [8.077, 10.421, 8.119], [7.041, 4.305, 10.419], [7.992, 2.515, 15.024], [0.643, 8.482, 5.482], [5.111, 9.277, 6.043], [0.287, 9.986, 6.041], [4.492, 8.036, 6.926], [2.027, 2.975, 5.381], [0.948, 0.635, 8.665], [1.867, 4.512, 7.342], [1.185, 3.735, 13.898], [8.384, 9.784, 22.336], [6.585, 0.742, 18.52], [4.503, 9.777, 23.823], [5.874, 9.772, 20.383], [4.843, 1.131, 19.788], [5.618, 9.141, 15.052], [8.664, 4.59, 18.257], [2.346, 2.835, 18.5], [3.849, 7.65, 17.877], [7.569, 6.298, 18.613], [0.549, 1.023, 23.433], [2.063, 6.14, 18.146], [7.268, 1.035, 22.053], [1.865, 2.474, 16.501], [8.751, 6.244, 20.265], [5.8, 1.03, 23.447], [0.732, 3.934, 15.852], [3.141, 6.268, 22.342], [7.008, 6.703, 16.59], [1.694, 9.77, 23.861], [5.974, 6.4, 19.887], [4.503, 6.272, 23.824], [3.412, 6.335, 20.15], [1.695, 6.268, 23.861], [3.473, 4.502, 18.214], [6.948, 6.284, 23.875], [1.698, 2.769, 23.86], [3.458, 2.814, 20.261], [4.553, 4.528, 21.859], [0.551, 8.021, 23.438], [4.549, 1.025, 21.861], [0.55, 4.52, 23.437], [10.053, 4.427, 19.713], [9.443, 2.996, 15.579], [4.506, 2.78, 23.816], [5.939, 2.876, 19.788], [9.917, 1.032, 19.723], [6.111, 5.032, 15.994], [9.095, 1.466, 17.993], [4.608, 8.072, 19.794], [1.054, 7.839, 17.996], [10.236, 7.958, 19.592], [9.796, 1.035, 21.85], [3.427, 9.736, 20.109], [9.8, 8.029, 21.854], [4.553, 8.02, 21.864], [9.753, 9.784, 23.808], [5.8, 4.53, 23.449], [8.386, 6.284, 22.342], [6.138, 4.704, 18.007], [7.271, 8.032, 22.056], [6.949, 2.781, 23.869], [6.946, 9.781, 23.866], [4.642, 6.263, 15.58], [4.849, 4.632, 19.723], [8.436, 9.787, 19.992], [2.022, 1.02, 22.045], [9.754, 6.278, 23.815], [8.653, 2.794, 20.212], [8.384, 2.784, 22.338], [3.139, 9.771, 22.344], [0.866, 4.32, 18.064], [5.36, 7.903, 16.506], [1.452, 5.784, 16.177], [9.798, 4.532, 21.853], [2.027, 8.019, 22.052], [7.271, 4.537, 22.058], [2.023, 4.52, 22.047], [3.776, 1.414, 18.13], [9.756, 2.78, 23.81], [5.802, 8.028, 23.451], [3.139, 2.772, 22.339], [6.643, 10.296, 13.776], [8.939, 7.718, 18.145], [5.252, 7.052, 12.893], [2.228, 9.816, 17.657], [0.745, 6.136, 19.783], [7.749, 3.112, 13.506], [7.81, 0.926, 14.933], [0.487, 9.885, 19.516], [7.492, 2.775, 18.401], [0.76, 2.532, 19.762], [3.938, 1.466, 15.54], [10.014, 0.366, 16.08], [4.633, 3.787, 7.458], [10.103, 7.509, 15.798]]}, "structure_after_r2SCAN": {"cell_angstrom": [10.5, 10.5, 29.0], "elements": "Si O O O O Si O Si O O O O O O O O Si O O O O Si Si O Si Si Si Si O O O O O O O O O Si O O O Si Si O O O Si O Si Si Si Si O O Si O O O O O O O Si Si O O Si Si O Si O O Hf O O O Hf O O Hf O Hf Hf Hf O O O Hf Hf Hf O O O O O O O O O O O Hf O Hf Hf O O O Hf Hf O Hf O Hf O O O O O Hf Hf O O O O O Hf O O O O Hf Hf O Hf O O O O O O O Hf Hf Sc O Tl Tl O O O O Sc O Tl Tl Tl Tl", "tags": "11111001100110100000000001110111011111111100100110011011011010110000000121211111112121121212121212212222112111111121222221222111221221112222122211111111111111", "positions_angstrom": [[1.652, 9.437, 11.32], [5.606, 3.686, 10.882], [8.086, 9.498, 12.767], [2.268, 7.877, 11.227], [4.118, 0.261, 10.227], [8.188, 0.898, 6.774], [1.486, 5.811, 5.125], [3.89, 0.839, 11.742], [0.987, 5.752, 12.121], [5.612, 6.841, 7.122], [10.018, 4.666, 8.384], [8.131, 3.15, 10.028], [9.44, 5.096, 13.43], [2.063, 1.444, 7.745], [8.842, 9.152, 10.249], [3.98, 1.221, 5.796], [5.26, 0.381, 6.367], [0.76, 6.857, 7.44], [5.217, 0.581, 7.968], [10.128, 4.132, 5.878], [8.543, 2.496, 7.101], [6.962, 6.324, 7.92], [1.515, 7.2, 6.034], [6.756, 0.891, 5.962], [4.861, 9.972, 9.076], [2.126, 6.224, 11.106], [9.503, 2.347, 10.548], [6.759, 9.953, 19.158], [9.312, 0.175, 5.8], [3.492, 2.435, 11.703], [7.583, 5.182, 11.634], [3.455, 5.268, 11.398], [3.102, 7.544, 6.248], [0.188, 9.422, 12.022], [3.45, 3.615, 9.325], [2.639, 10.371, 12.227], [6.253, 9.381, 9.682], [0.254, 4.428, 12.696], [1.506, 10.208, 9.881], [10.411, 1.757, 9.285], [6.63, 5.388, 9.218], [3.958, 3.741, 10.798], [1.259, 4.335, 5.838], [4.125, 8.691, 8.383], [1.612, 5.874, 9.628], [7.865, 5.227, 7.055], [2.407, 1.551, 6.115], [6.891, 5.55, 14.157], [7.88, 4.767, 13.172], [0.943, 5.465, 8.262], [9.067, 4.085, 7.133], [7.745, 9.163, 9.09], [5.175, 0.598, 12.65], [0.387, 9.993, 7.664], [9.161, 9.904, 11.664], [6.124, 8.706, 18.246], [1.448, 0.438, 5.419], [9.112, 1.031, 11.409], [6.687, 3.187, 15.983], [7.754, 7.709, 8.353], [10.325, 3.408, 11.476], [8.077, 10.421, 8.119], [7.01, 4.305, 10.408], [7.843, 2.604, 14.988], [0.643, 8.482, 5.482], [5.111, 9.277, 6.043], [0.287, 9.986, 6.041], [4.492, 8.036, 6.926], [2.027, 2.975, 5.381], [0.948, 0.635, 8.665], [1.867, 4.512, 7.342], [1.105, 3.748, 13.859], [8.141, 9.905, 22.276], [6.361, 0.869, 18.472], [4.261, 9.898, 23.762], [5.652, 9.885, 20.334], [4.637, 1.261, 19.743], [5.479, 9.197, 14.984], [8.455, 4.707, 18.194], [2.136, 2.957, 18.45], [3.63, 7.723, 17.8], [7.354, 6.399, 18.574], [0.307, 1.144, 23.372], [1.844, 6.263, 18.091], [7.026, 1.156, 21.992], [1.701, 2.586, 16.452], [8.53, 6.354, 20.208], [5.558, 1.151, 23.386], [0.576, 4.033, 15.799], [2.898, 6.389, 22.281], [6.805, 6.808, 16.546], [1.452, 9.891, 23.8], [5.747, 6.519, 19.821], [4.261, 6.393, 23.763], [3.183, 6.46, 20.087], [1.453, 6.388, 23.8], [3.256, 4.621, 18.156], [6.706, 6.405, 23.814], [1.456, 2.89, 23.799], [3.235, 2.938, 20.2], [4.311, 4.648, 21.798], [0.309, 8.142, 23.377], [4.307, 1.146, 21.8], [0.308, 4.641, 23.376], [9.838, 4.537, 19.654], [9.28, 3.116, 15.536], [4.264, 2.9, 23.755], [5.727, 3.004, 19.752], [9.698, 1.143, 19.674], [5.949, 5.129, 15.94], [8.878, 1.578, 17.939], [4.379, 8.19, 19.737], [0.814, 7.949, 17.921], [10.009, 8.071, 19.535], [9.554, 1.156, 21.789], [3.196, 9.845, 20.022], [9.558, 8.15, 21.793], [4.311, 8.141, 21.804], [9.511, 9.905, 23.747], [5.558, 4.651, 23.388], [8.144, 6.404, 22.281], [5.92, 4.801, 17.94], [7.029, 8.153, 21.996], [6.707, 2.902, 23.808], [6.704, 9.902, 23.805], [4.493, 6.352, 15.457], [4.624, 4.749, 19.666], [8.197, 9.916, 19.939], [1.78, 1.141, 21.984], [9.512, 6.399, 23.754], [8.43, 2.912, 20.146], [8.142, 2.905, 22.277], [2.897, 9.892, 22.283], [0.653, 4.433, 17.999], [5.159, 7.992, 16.456], [1.274, 5.887, 16.101], [9.556, 4.653, 21.792], [1.784, 8.14, 21.991], [7.028, 4.658, 21.997], [1.78, 4.641, 21.986], [3.596, 1.557, 18.079], [9.514, 2.901, 23.749], [5.56, 8.148, 23.39], [2.896, 2.893, 22.278], [6.59, 10.328, 13.759], [8.691, 7.849, 18.108], [5.127, 7.156, 12.97], [2.054, 9.914, 17.64], [0.522, 6.247, 19.724], [7.642, 3.18, 13.453], [7.68, 1.011, 14.914], [0.261, 9.996, 19.466], [7.277, 2.889, 18.364], [0.538, 2.644, 19.702], [3.792, 1.492, 15.562], [9.861, 0.456, 16.086], [4.632, 3.81, 7.464], [9.888, 7.587, 15.75]]}, "run_times": ["melt and quench of 2 cells with the learned potential PET-MAD, 64 runs (158 atoms): 2,250 to 5,019 s each on 4 vCPUs (AMD EPYC, Intel Xeon).", "r²SCAN relaxation, 125 runs (158 atoms): 89 to 966 s each on 16 vCPUs (AMD EPYC, Intel Xeon).", "HSE06 single point, 4 runs (158 atoms): 521 to 695 s each on 16 vCPUs (AMD EPYC, Intel Xeon)."]}